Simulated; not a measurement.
{"formula": "Sr2MgZn4Sn3", "space_group": "P-4m2", "property": "Bader charges", "method": {"name": "r²SCAN, with Bader's analysis of the density", "program": "our DFT code", "known_error": "In our tests on over 100 crystals, our DFT code's and VASP's mean charges of an element differed by 0.01 e in the median, and by about 0.3 e at most, in perchlorates, where our DFT code's match a calculation with all the electrons."}, "notes": ["Sites are numbered by element in the order of the structure's list, and are given only where an element's atoms differ by 0.05 e or more.", "A Bader charge is not an oxidation state: in a salt it's usually smaller, and in an alloy it also counts how the atoms share the space.", "Our own script averages the atoms' charges, and gives any maximum of the density on a bond between two like atoms of a non-metal or metalloid to those atoms.", "Electrons between the atoms, as in an electride, count as an atom's unless the density has a maximum there.", "The values leave out spin–orbit coupling."], "structure": {"cell": {"a": 4.515, "c": 11.637}, "sites": [["Sr", "2g", 0, 0.5, 0.2596], ["Mg", "1a", 0, 0, 0], ["Zn", "1c", 0.5, 0.5, 0.5], ["Zn", "1d", 0, 0, 0.5], ["Zn", "2g", 0, 0.5, 0.8605], ["Sn", "1b", 0.5, 0.5, 0], ["Sn", "2g", 0, 0.5, 0.6331]], "relaxed_in": "r²SCAN", "starting_structure": "a calculated one from the Alexandria database"}, "values": {"mean_charges_e": {"Sr": 1.38, "Mg": 1.39, "Zn": -0.44, "Sn": -0.8}, "charges_of_unlike_sites_e": {"Zn1": -0.03, "Zn2": -0.04, "Zn3": -0.84, "Sn1": -0.87, "Sn2": -0.76}, "mean_basin_volumes_Å3": {"Sr": 20.4, "Mg": 8.7, "Zn": 22.7, "Sn": 32.3}}, "ground_state": {"method": "r²SCAN", "program": "our DFT code", "energy_above_hull_meV_per_atom": 42, "magnetic_order": "none"}, "run_times": {"this_property": ["Our DFT code, r²SCAN single point with Bader charges (10 atoms, 384 k-points): 39 s on 4 vCPUs (AMD EPYC)."]}}